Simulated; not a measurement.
{"series": "A film of a wurtzite-type crystal (0001), 8 cation planes thick, at the polar bulk's lattice, between Ti-ended TiN(111) electrodes, with 1 N added for each outermost cation at the top face", "what_changes": "the film", "about": "These values are gathered from the members' own records, and the series may have further members that aren't given here. A pair of members is compared in the methods that have both. The methods disagree on it if two put it in opposite orders, each by more than any stated margin, and it's otherwise too close to tell if one is within that margin. Signs are counted likewise. A percentage is null where the mean size is within the margin. Agreement between methods doesn't show that they're right.", "quantities": [{"quantity": "the electron barrier at the top electrode, with the polarisation pointing towards it, with HSE06's band edges, in eV", "methods_and_checks": ["Each is a shorted, periodic stack at 0 K, relaxed in r²SCAN+rVV10 in VASP from one domain, with interfaces that the learned potential PET-MAD proposed. The other methods are single points on that structure. The electrodes are strained onto the film, by amounts and in cells that can differ between members. An alloy is one ordered arrangement. A stack with an electrode of pure Fe, Co or Ni has collinear spin, and any other has no spin, even if it's magnetic. A barrier is the distance from the Fermi level to the film's band edge, extrapolated to its outermost cations along the straight line of the electrostatic potential at its middle's atoms, whose slope is the field. In a polar (001) fluorite that line is fitted with a tail from each face, which falls to 31% a plane, so its field is the one that the middle would have without the faces' distortions. The values with HSE06's edges are r²SCAN+rVV10's, moved by HSE06's shift of the edge in the film's bulk, so for one bulk their changes are r²SCAN+rVV10's own. These ideal interfaces miss our marks against measured ones, which are rough, oxidised and full of defects. Our 52 barriers with HSE06's edges are a mean of 0.6 eV (28%) off, counting three that we couldn't calculate as wholly wrong, and their changes between electrodes 0.47 eV (94%), with 71% of signs right. In GaN the Fermi level always came out too near the valence band, by up to 1.2 eV. In our own tests, HSE06 in the whole stack differed from its edges alone by a mean of 0.15 eV, and by up to 0.7 (25%). An electrode twice as thick moved two stacks' barriers by up to 0.07 eV (3%), and Quantum ESPRESSO matched VASP's PBEsol barriers to a mean of 0.01 eV (under 1%). Faces of nearly the same energy can have very different barriers, and the search can miss a lower one. Between HfO₂, Hf₀.₅Zr₀.₅O₂ and ZrO₂ on one electrode, beyond the usual shift between those films, 30% of the barriers differed by over 0.25 eV (14% of their mean), and the worst by 2.5 eV, which can reverse the change on switching. So such a difference may come from the face that was found, and not from the film or electrode."], "members": [{"member": "AlN", "note": "Its cell has 25 Å², with an electrode strained by up to 4%. The film is reconstructed at the face that the polarisation points towards, which can move a barrier by several tenths of an eV. It has doubts on a distorted electrode and spin.", "HSE06's edges on r²SCAN+rVV10's line-up": 3.19}, {"member": "Al₀.₆₇Sc₀.₃₃N", "note": "Its cell has 28 Å², with an electrode strained by up to 6%. It has doubts on a distorted electrode.", "HSE06's edges on r²SCAN+rVV10's line-up": 2.38}]}, {"quantity": "the electron barrier at the top electrode, with the polarisation pointing towards it, in eV", "methods_and_checks": ["Each is a shorted, periodic stack at 0 K, relaxed in r²SCAN+rVV10 in VASP from one domain, with interfaces that the learned potential PET-MAD proposed. The other methods are single points on that structure. The electrodes are strained onto the film, by amounts and in cells that can differ between members. An alloy is one ordered arrangement. A stack with an electrode of pure Fe, Co or Ni has collinear spin, and any other has no spin, even if it's magnetic. A barrier is the distance from the Fermi level to the film's band edge, extrapolated to its outermost cations along the straight line of the electrostatic potential at its middle's atoms, whose slope is the field. In a polar (001) fluorite that line is fitted with a tail from each face, which falls to 31% a plane, so its field is the one that the middle would have without the faces' distortions. These ideal interfaces miss our marks against measured ones, which are rough, oxidised and full of defects. Our 52 barriers with HSE06's edges are a mean of 0.6 eV (28%) off, counting three that we couldn't calculate as wholly wrong, and their changes between electrodes 0.47 eV (94%), with 71% of signs right. In GaN the Fermi level always came out too near the valence band, by up to 1.2 eV. In our own tests, HSE06 in the whole stack differed from its edges alone by a mean of 0.15 eV, and by up to 0.7 (25%). An electrode twice as thick moved two stacks' barriers by up to 0.07 eV (3%), and Quantum ESPRESSO matched VASP's PBEsol barriers to a mean of 0.01 eV (under 1%). Faces of nearly the same energy can have very different barriers, and the search can miss a lower one. Between HfO₂, Hf₀.₅Zr₀.₅O₂ and ZrO₂ on one electrode, beyond the usual shift between those films, 30% of the barriers differed by over 0.25 eV (14% of their mean), and the worst by 2.5 eV, which can reverse the change on switching. So such a difference may come from the face that was found, and not from the film or electrode."], "members": [{"member": "AlN", "note": "Its cell has 25 Å², with an electrode strained by up to 4%. The film is reconstructed at the face that the polarisation points towards, which can move a barrier by several tenths of an eV. It has doubts on a distorted electrode and spin.", "r²SCAN+rVV10": 3.1, "PBEsol": 2.71, "LDA": 2.84, "RPBE": 2.75, "TASK": 3.86}, {"member": "Al₀.₆₇Sc₀.₃₃N", "note": "Its cell has 28 Å², with an electrode strained by up to 6%. It has doubts on a distorted electrode.", "r²SCAN+rVV10": 2.04, "PBEsol": 1.74, "LDA": 1.7, "RPBE": 1.83, "TASK": 2.46}], "agreement": {"margin": 0.05, "all methods": {"on_each_member's_sign": {"agree": 2, "disagree": 0}, "on_each_pair's_order": {"agree": 1, "disagree": 0}}, "PBEsol against r²SCAN+rVV10": {"on_each_member's_sign": {"agree": 2, "disagree": 0}, "on_each_pair's_order": {"agree": 1, "disagree": 0}, "mean_difference": -0.345, "mean_absolute_difference_as_percent_of_the_mean_size": 13.4, "mean_absolute_difference_in_changes_between_members_as_percent_of_their_mean_size": 8.5}, "LDA against r²SCAN+rVV10": {"on_each_member's_sign": {"agree": 2, "disagree": 0}, "on_each_pair's_order": {"agree": 1, "disagree": 0}, "mean_difference": -0.3, "mean_absolute_difference_as_percent_of_the_mean_size": 11.7, "mean_absolute_difference_in_changes_between_members_as_percent_of_their_mean_size": 7.5}, "RPBE against r²SCAN+rVV10": {"on_each_member's_sign": {"agree": 2, "disagree": 0}, "on_each_pair's_order": {"agree": 1, "disagree": 0}, "mean_difference": -0.28, "mean_absolute_difference_as_percent_of_the_mean_size": 10.9, "mean_absolute_difference_in_changes_between_members_as_percent_of_their_mean_size": 13.2}, "TASK against r²SCAN+rVV10": {"on_each_member's_sign": {"agree": 2, "disagree": 0}, "on_each_pair's_order": {"agree": 1, "disagree": 0}, "mean_difference": 0.59, "mean_absolute_difference_as_percent_of_the_mean_size": 23.0, "mean_absolute_difference_in_changes_between_members_as_percent_of_their_mean_size": 32.1}}}, {"quantity": "the electron barrier at the top electrode, with the polarisation pointing away from it, with HSE06's band edges, in eV", "methods_and_checks": ["Each is a shorted, periodic stack at 0 K, relaxed in r²SCAN+rVV10 in VASP from one domain, with interfaces that the learned potential PET-MAD proposed. The other methods are single points on that structure. The electrodes are strained onto the film, by amounts and in cells that can differ between members. An alloy is one ordered arrangement. A stack with an electrode of pure Fe, Co or Ni has collinear spin, and any other has no spin, even if it's magnetic. A barrier is the distance from the Fermi level to the film's band edge, extrapolated to its outermost cations along the straight line of the electrostatic potential at its middle's atoms, whose slope is the field. In a polar (001) fluorite that line is fitted with a tail from each face, which falls to 31% a plane, so its field is the one that the middle would have without the faces' distortions. The values with HSE06's edges are r²SCAN+rVV10's, moved by HSE06's shift of the edge in the film's bulk, so for one bulk their changes are r²SCAN+rVV10's own. These ideal interfaces miss our marks against measured ones, which are rough, oxidised and full of defects. Our 52 barriers with HSE06's edges are a mean of 0.6 eV (28%) off, counting three that we couldn't calculate as wholly wrong, and their changes between electrodes 0.47 eV (94%), with 71% of signs right. In GaN the Fermi level always came out too near the valence band, by up to 1.2 eV. In our own tests, HSE06 in the whole stack differed from its edges alone by a mean of 0.15 eV, and by up to 0.7 (25%). An electrode twice as thick moved two stacks' barriers by up to 0.07 eV (3%), and Quantum ESPRESSO matched VASP's PBEsol barriers to a mean of 0.01 eV (under 1%). Faces of nearly the same energy can have very different barriers, and the search can miss a lower one. Between HfO₂, Hf₀.₅Zr₀.₅O₂ and ZrO₂ on one electrode, beyond the usual shift between those films, 30% of the barriers differed by over 0.25 eV (14% of their mean), and the worst by 2.5 eV, which can reverse the change on switching. So such a difference may come from the face that was found, and not from the film or electrode."], "members": [{"member": "AlN", "note": "Its cell has 25 Å², with an electrode strained by up to 4%. The film is reconstructed at the face that the polarisation points towards, which can move a barrier by several tenths of an eV. It has doubts on a distorted electrode and spin.", "HSE06's edges on r²SCAN+rVV10's line-up": 3.94}, {"member": "Al₀.₆₇Sc₀.₃₃N", "note": "Its cell has 28 Å², with an electrode strained by up to 6%. It has doubts on a distorted electrode.", "HSE06's edges on r²SCAN+rVV10's line-up": 2.42}]}, {"quantity": "the electron barrier at the top electrode, with the polarisation pointing away from it, in eV", "methods_and_checks": ["Each is a shorted, periodic stack at 0 K, relaxed in r²SCAN+rVV10 in VASP from one domain, with interfaces that the learned potential PET-MAD proposed. The other methods are single points on that structure. The electrodes are strained onto the film, by amounts and in cells that can differ between members. An alloy is one ordered arrangement. A stack with an electrode of pure Fe, Co or Ni has collinear spin, and any other has no spin, even if it's magnetic. A barrier is the distance from the Fermi level to the film's band edge, extrapolated to its outermost cations along the straight line of the electrostatic potential at its middle's atoms, whose slope is the field. In a polar (001) fluorite that line is fitted with a tail from each face, which falls to 31% a plane, so its field is the one that the middle would have without the faces' distortions. These ideal interfaces miss our marks against measured ones, which are rough, oxidised and full of defects. Our 52 barriers with HSE06's edges are a mean of 0.6 eV (28%) off, counting three that we couldn't calculate as wholly wrong, and their changes between electrodes 0.47 eV (94%), with 71% of signs right. In GaN the Fermi level always came out too near the valence band, by up to 1.2 eV. In our own tests, HSE06 in the whole stack differed from its edges alone by a mean of 0.15 eV, and by up to 0.7 (25%). An electrode twice as thick moved two stacks' barriers by up to 0.07 eV (3%), and Quantum ESPRESSO matched VASP's PBEsol barriers to a mean of 0.01 eV (under 1%). Faces of nearly the same energy can have very different barriers, and the search can miss a lower one. Between HfO₂, Hf₀.₅Zr₀.₅O₂ and ZrO₂ on one electrode, beyond the usual shift between those films, 30% of the barriers differed by over 0.25 eV (14% of their mean), and the worst by 2.5 eV, which can reverse the change on switching. So such a difference may come from the face that was found, and not from the film or electrode."], "members": [{"member": "AlN", "note": "Its cell has 25 Å², with an electrode strained by up to 4%. The film is reconstructed at the face that the polarisation points towards, which can move a barrier by several tenths of an eV. It has doubts on a distorted electrode and spin.", "r²SCAN+rVV10": 3.84, "PBEsol": 3.35, "LDA": 3.49, "RPBE": 3.43, "TASK": 4.68}, {"member": "Al₀.₆₇Sc₀.₃₃N", "note": "Its cell has 28 Å², with an electrode strained by up to 6%. It has doubts on a distorted electrode.", "r²SCAN+rVV10": 2.09, "PBEsol": 1.79, "LDA": 1.77, "RPBE": 1.91, "TASK": 2.53}], "agreement": {"margin": 0.05, "all methods": {"on_each_member's_sign": {"agree": 2, "disagree": 0}, "on_each_pair's_order": {"agree": 1, "disagree": 0}}, "PBEsol against r²SCAN+rVV10": {"on_each_member's_sign": {"agree": 2, "disagree": 0}, "on_each_pair's_order": {"agree": 1, "disagree": 0}, "mean_difference": -0.395, "mean_absolute_difference_as_percent_of_the_mean_size": 13.3, "mean_absolute_difference_in_changes_between_members_as_percent_of_their_mean_size": 10.9}, "LDA against r²SCAN+rVV10": {"on_each_member's_sign": {"agree": 2, "disagree": 0}, "on_each_pair's_order": {"agree": 1, "disagree": 0}, "mean_difference": -0.335, "mean_absolute_difference_as_percent_of_the_mean_size": 11.3, "mean_absolute_difference_in_changes_between_members_as_percent_of_their_mean_size": 1.7}, "RPBE against r²SCAN+rVV10": {"on_each_member's_sign": {"agree": 2, "disagree": 0}, "on_each_pair's_order": {"agree": 1, "disagree": 0}, "mean_difference": -0.295, "mean_absolute_difference_as_percent_of_the_mean_size": 9.9, "mean_absolute_difference_in_changes_between_members_as_percent_of_their_mean_size": 13.1}, "TASK against r²SCAN+rVV10": {"on_each_member's_sign": {"agree": 2, "disagree": 0}, "on_each_pair's_order": {"agree": 1, "disagree": 0}, "mean_difference": 0.64, "mean_absolute_difference_as_percent_of_the_mean_size": 21.6, "mean_absolute_difference_in_changes_between_members_as_percent_of_their_mean_size": 22.9}}}, {"quantity": "the upward polarisation in the film's middle, as a share of the bulk's at the same strain, after relaxing from the upward state", "methods_and_checks": ["Each is a shorted, periodic stack at 0 K, relaxed in r²SCAN+rVV10 in VASP from one domain, with interfaces that the learned potential PET-MAD proposed. The other methods are single points on that structure. The electrodes are strained onto the film, by amounts and in cells that can differ between members. An alloy is one ordered arrangement. A stack with an electrode of pure Fe, Co or Ni has collinear spin, and any other has no spin, even if it's magnetic. The barriers' changes on switching also miss our mark. Eight are a mean of 0.7 eV (130%) from measured ones, which is worse than guessing no change. SrRuO₃'s screening length on BaTiO₃ is 2.1 and 3.4 times two measured ones. An electrode twice as thick moved two stacks' changes by 0.05 eV (14 and 10%). Faces of nearly the same energy can have very different barriers, and the search can miss a lower one. Between HfO₂, Hf₀.₅Zr₀.₅O₂ and ZrO₂ on one electrode, beyond the usual shift between those films, 30% of the barriers differed by over 0.25 eV (14% of their mean), and the worst by 2.5 eV, which can reverse the change on switching. So such a difference may come from the face that was found, and not from the film or electrode."], "members": [{"member": "AlN", "note": "Its cell has 25 Å², with an electrode strained by up to 4%. The film is reconstructed at the face that the polarisation points towards, which can move a barrier by several tenths of an eV. It has doubts on a distorted electrode and spin.", "r²SCAN+rVV10": 1.02}, {"member": "Al₀.₆₇Sc₀.₃₃N", "note": "Its cell has 28 Å², with an electrode strained by up to 6%. It has doubts on a distorted electrode.", "r²SCAN+rVV10": 1.07}]}, {"quantity": "the downward polarisation in the film's middle, as a share of the bulk's at the same strain, after relaxing from the downward state", "methods_and_checks": ["Each is a shorted, periodic stack at 0 K, relaxed in r²SCAN+rVV10 in VASP from one domain, with interfaces that the learned potential PET-MAD proposed. The other methods are single points on that structure. The electrodes are strained onto the film, by amounts and in cells that can differ between members. An alloy is one ordered arrangement. A stack with an electrode of pure Fe, Co or Ni has collinear spin, and any other has no spin, even if it's magnetic. The barriers' changes on switching also miss our mark. Eight are a mean of 0.7 eV (130%) from measured ones, which is worse than guessing no change. SrRuO₃'s screening length on BaTiO₃ is 2.1 and 3.4 times two measured ones. An electrode twice as thick moved two stacks' changes by 0.05 eV (14 and 10%). Faces of nearly the same energy can have very different barriers, and the search can miss a lower one. Between HfO₂, Hf₀.₅Zr₀.₅O₂ and ZrO₂ on one electrode, beyond the usual shift between those films, 30% of the barriers differed by over 0.25 eV (14% of their mean), and the worst by 2.5 eV, which can reverse the change on switching. So such a difference may come from the face that was found, and not from the film or electrode."], "members": [{"member": "AlN", "note": "Its cell has 25 Å², with an electrode strained by up to 4%. The film is reconstructed at the face that the polarisation points towards, which can move a barrier by several tenths of an eV. It has doubts on a distorted electrode and spin.", "r²SCAN+rVV10": 0.97}, {"member": "Al₀.₆₇Sc₀.₃₃N", "note": "Its cell has 28 Å², with an electrode strained by up to 6%. It has doubts on a distorted electrode.", "r²SCAN+rVV10": 0.98}]}, {"quantity": "the top electrode's electron barrier with the polarisation pointing away from it, less that with it pointing towards it, in eV", "methods_and_checks": ["Each is a shorted, periodic stack at 0 K, relaxed in r²SCAN+rVV10 in VASP from one domain, with interfaces that the learned potential PET-MAD proposed. The other methods are single points on that structure. The electrodes are strained onto the film, by amounts and in cells that can differ between members. An alloy is one ordered arrangement. A stack with an electrode of pure Fe, Co or Ni has collinear spin, and any other has no spin, even if it's magnetic. A barrier is the distance from the Fermi level to the film's band edge, extrapolated to its outermost cations along the straight line of the electrostatic potential at its middle's atoms, whose slope is the field. In a polar (001) fluorite that line is fitted with a tail from each face, which falls to 31% a plane, so its field is the one that the middle would have without the faces' distortions. A cubic electrode on a perovskite starts from one registry in both polarities, and otherwise each polarity has its own lowest interfaces. A change in their bonding can outweigh the imperfect screening, and reverse the sign. The barriers' changes on switching also miss our mark. Eight are a mean of 0.7 eV (130%) from measured ones, which is worse than guessing no change. SrRuO₃'s screening length on BaTiO₃ is 2.1 and 3.4 times two measured ones. An electrode twice as thick moved two stacks' changes by 0.05 eV (14 and 10%). Faces of nearly the same energy can have very different barriers, and the search can miss a lower one. Between HfO₂, Hf₀.₅Zr₀.₅O₂ and ZrO₂ on one electrode, beyond the usual shift between those films, 30% of the barriers differed by over 0.25 eV (14% of their mean), and the worst by 2.5 eV, which can reverse the change on switching. So such a difference may come from the face that was found, and not from the film or electrode."], "members": [{"member": "AlN", "note": "Its cell has 25 Å², with an electrode strained by up to 4%. The film is reconstructed at the face that the polarisation points towards, which can move a barrier by several tenths of an eV. It has doubts on a distorted electrode and spin.", "r²SCAN+rVV10": 0.75, "PBEsol": 0.64, "LDA": 0.65, "RPBE": 0.68, "TASK": 0.82}, {"member": "Al₀.₆₇Sc₀.₃₃N", "note": "Its cell has 28 Å², with an electrode strained by up to 6%. It has doubts on a distorted electrode.", "r²SCAN+rVV10": 0.04, "PBEsol": 0.05, "LDA": 0.07, "RPBE": 0.07, "TASK": 0.07}], "agreement": {"margin": 0.05, "all methods": {"on_each_member's_sign": {"agree": 1, "disagree": 0, "too_close_to_tell": 1}, "on_each_pair's_order": {"agree": 1, "disagree": 0}}, "PBEsol against r²SCAN+rVV10": {"on_each_member's_sign": {"agree": 1, "disagree": 0, "too_close_to_tell": 1}, "on_each_pair's_order": {"agree": 1, "disagree": 0}, "mean_difference": -0.05, "mean_absolute_difference_as_percent_of_the_mean_size": 15.2, "mean_absolute_difference_in_changes_between_members_as_percent_of_their_mean_size": 16.9}, "LDA against r²SCAN+rVV10": {"on_each_member's_sign": {"agree": 1, "disagree": 0, "too_close_to_tell": 1}, "on_each_pair's_order": {"agree": 1, "disagree": 0}, "mean_difference": -0.035, "mean_absolute_difference_as_percent_of_the_mean_size": 16.5, "mean_absolute_difference_in_changes_between_members_as_percent_of_their_mean_size": 18.3}, "RPBE against r²SCAN+rVV10": {"on_each_member's_sign": {"agree": 1, "disagree": 0, "too_close_to_tell": 1}, "on_each_pair's_order": {"agree": 1, "disagree": 0}, "mean_difference": -0.02, "mean_absolute_difference_as_percent_of_the_mean_size": 12.7, "mean_absolute_difference_in_changes_between_members_as_percent_of_their_mean_size": 14.1}, "TASK against r²SCAN+rVV10": {"on_each_member's_sign": {"agree": 1, "disagree": 0, "too_close_to_tell": 1}, "on_each_pair's_order": {"agree": 1, "disagree": 0}, "mean_difference": 0.05, "mean_absolute_difference_as_percent_of_the_mean_size": 12.7, "mean_absolute_difference_in_changes_between_members_as_percent_of_their_mean_size": 5.6}}}, {"quantity": "the top electrode's effective screening length, in Å", "methods_and_checks": ["Each is a shorted, periodic stack at 0 K, relaxed in r²SCAN+rVV10 in VASP from one domain, with interfaces that the learned potential PET-MAD proposed. The other methods are single points on that structure. The electrodes are strained onto the film, by amounts and in cells that can differ between members. An alloy is one ordered arrangement. A stack with an electrode of pure Fe, Co or Ni has collinear spin, and any other has no spin, even if it's magnetic. A barrier is the distance from the Fermi level to the film's band edge, extrapolated to its outermost cations along the straight line of the electrostatic potential at its middle's atoms, whose slope is the field. In a polar (001) fluorite that line is fitted with a tail from each face, which falls to 31% a plane, so its field is the one that the middle would have without the faces' distortions. The effective screening length is ε₀ times the barrier's change on switching, over the displacement field's. A cubic electrode on a perovskite starts from one registry in both polarities, and otherwise each polarity has its own lowest interfaces. A change in their bonding can outweigh the imperfect screening, and reverse the sign. The barriers' changes on switching also miss our mark. Eight are a mean of 0.7 eV (130%) from measured ones, which is worse than guessing no change. SrRuO₃'s screening length on BaTiO₃ is 2.1 and 3.4 times two measured ones. An electrode twice as thick moved two stacks' changes by 0.05 eV (14 and 10%). Faces of nearly the same energy can have very different barriers, and the search can miss a lower one. Between HfO₂, Hf₀.₅Zr₀.₅O₂ and ZrO₂ on one electrode, beyond the usual shift between those films, 30% of the barriers differed by over 0.25 eV (14% of their mean), and the worst by 2.5 eV, which can reverse the change on switching. So such a difference may come from the face that was found, and not from the film or electrode."], "members": [{"member": "AlN", "note": "Its cell has 25 Å², with an electrode strained by up to 4%. The film is reconstructed at the face that the polarisation points towards, which can move a barrier by several tenths of an eV. It has doubts on a distorted electrode and spin.", "r²SCAN+rVV10": 0.025}, {"member": "Al₀.₆₇Sc₀.₃₃N", "note": "Its cell has 28 Å², with an electrode strained by up to 6%. It has doubts on a distorted electrode.", "r²SCAN+rVV10": 0.002}]}, {"quantity": "the built-in voltage, as the top's electron barrier less the bottom's at no displacement field, in V", "methods_and_checks": ["Each is a shorted, periodic stack at 0 K, relaxed in r²SCAN+rVV10 in VASP from one domain, with interfaces that the learned potential PET-MAD proposed. The other methods are single points on that structure. The electrodes are strained onto the film, by amounts and in cells that can differ between members. An alloy is one ordered arrangement. A stack with an electrode of pure Fe, Co or Ni has collinear spin, and any other has no spin, even if it's magnetic. A barrier is the distance from the Fermi level to the film's band edge, extrapolated to its outermost cations along the straight line of the electrostatic potential at its middle's atoms, whose slope is the field. In a polar (001) fluorite that line is fitted with a tail from each face, which falls to 31% a plane, so its field is the one that the middle would have without the faces' distortions. The four built-in voltages that we checked against measurements were a mean of 1.3 V (about 190%) off, and two had the wrong sign. Faces of nearly the same energy can have very different barriers, and the search can miss a lower one. Between HfO₂, Hf₀.₅Zr₀.₅O₂ and ZrO₂ on one electrode, beyond the usual shift between those films, 30% of the barriers differed by over 0.25 eV (14% of their mean), and the worst by 2.5 eV, which can reverse the change on switching. So such a difference may come from the face that was found, and not from the film or electrode."], "members": [{"member": "AlN", "note": "Its cell has 25 Å², with an electrode strained by up to 4%. The film is reconstructed at the face that the polarisation points towards, which can move a barrier by several tenths of an eV. It has doubts on a distorted electrode and spin.", "r²SCAN+rVV10": 1.06, "PBEsol": 0.99, "LDA": 1.01, "RPBE": 0.99, "TASK": 1.14}, {"member": "Al₀.₆₇Sc₀.₃₃N", "note": "Its cell has 28 Å², with an electrode strained by up to 6%. It has doubts on a distorted electrode.", "r²SCAN+rVV10": 0.88, "PBEsol": 0.83, "LDA": 0.84, "RPBE": 0.83, "TASK": 1.0}], "agreement": {"margin": 0.05, "all methods": {"on_each_member's_sign": {"agree": 2, "disagree": 0}, "on_each_pair's_order": {"agree": 1, "disagree": 0}}, "PBEsol against r²SCAN+rVV10": {"on_each_member's_sign": {"agree": 2, "disagree": 0}, "on_each_pair's_order": {"agree": 1, "disagree": 0}, "mean_difference": -0.06, "mean_absolute_difference_as_percent_of_the_mean_size": 6.2, "mean_absolute_difference_in_changes_between_members_as_percent_of_their_mean_size": 11.1}, "LDA against r²SCAN+rVV10": {"on_each_member's_sign": {"agree": 2, "disagree": 0}, "on_each_pair's_order": {"agree": 1, "disagree": 0}, "mean_difference": -0.045, "mean_absolute_difference_as_percent_of_the_mean_size": 4.6, "mean_absolute_difference_in_changes_between_members_as_percent_of_their_mean_size": 5.6}, "RPBE against r²SCAN+rVV10": {"on_each_member's_sign": {"agree": 2, "disagree": 0}, "on_each_pair's_order": {"agree": 1, "disagree": 0}, "mean_difference": -0.06, "mean_absolute_difference_as_percent_of_the_mean_size": 6.2, "mean_absolute_difference_in_changes_between_members_as_percent_of_their_mean_size": 11.1}, "TASK against r²SCAN+rVV10": {"on_each_member's_sign": {"agree": 2, "disagree": 0}, "on_each_pair's_order": {"agree": 1, "disagree": 0}, "mean_difference": 0.1, "mean_absolute_difference_as_percent_of_the_mean_size": 10.3, "mean_absolute_difference_in_changes_between_members_as_percent_of_their_mean_size": 22.2}}}, {"quantity": "the energy polarised upwards less downwards, in J/m²", "methods_and_checks": ["Each is a shorted, periodic stack at 0 K, relaxed in r²SCAN+rVV10 in VASP from one domain, with interfaces that the learned potential PET-MAD proposed. The other methods are single points on that structure. The electrodes are strained onto the film, by amounts and in cells that can differ between members. An alloy is one ordered arrangement. A stack with an electrode of pure Fe, Co or Ni has collinear spin, and any other has no spin, even if it's magnetic. These energies have no measured values to be checked against. Faces of nearly the same energy can have very different barriers, and the search can miss a lower one. Between HfO₂, Hf₀.₅Zr₀.₅O₂ and ZrO₂ on one electrode, beyond the usual shift between those films, 30% of the barriers differed by over 0.25 eV (14% of their mean), and the worst by 2.5 eV, which can reverse the change on switching. So such a difference may come from the face that was found, and not from the film or electrode."], "members": [{"member": "AlN", "note": "Its cell has 25 Å², with an electrode strained by up to 4%. The film is reconstructed at the face that the polarisation points towards, which can move a barrier by several tenths of an eV. It has doubts on a distorted electrode and spin.", "r²SCAN+rVV10": -4.13, "PBEsol": -4.4, "LDA": -4.8, "RPBE": -3.51}, {"member": "Al₀.₆₇Sc₀.₃₃N", "note": "Its cell has 28 Å², with an electrode strained by up to 6%. It has doubts on a distorted electrode.", "r²SCAN+rVV10": -2.74, "PBEsol": -3.13, "LDA": -3.62, "RPBE": -2.05}], "agreement": {"margin": 0.03, "all methods": {"on_each_member's_sign": {"agree": 2, "disagree": 0}, "on_each_pair's_order": {"agree": 1, "disagree": 0}}, "PBEsol against r²SCAN+rVV10": {"on_each_member's_sign": {"agree": 2, "disagree": 0}, "on_each_pair's_order": {"agree": 1, "disagree": 0}, "mean_difference": -0.33, "mean_absolute_difference_as_percent_of_the_mean_size": 9.6, "mean_absolute_difference_in_changes_between_members_as_percent_of_their_mean_size": 8.6}, "LDA against r²SCAN+rVV10": {"on_each_member's_sign": {"agree": 2, "disagree": 0}, "on_each_pair's_order": {"agree": 1, "disagree": 0}, "mean_difference": -0.775, "mean_absolute_difference_as_percent_of_the_mean_size": 22.6, "mean_absolute_difference_in_changes_between_members_as_percent_of_their_mean_size": 15.1}, "RPBE against r²SCAN+rVV10": {"on_each_member's_sign": {"agree": 2, "disagree": 0}, "on_each_pair's_order": {"agree": 1, "disagree": 0}, "mean_difference": 0.655, "mean_absolute_difference_as_percent_of_the_mean_size": 19.1, "mean_absolute_difference_in_changes_between_members_as_percent_of_their_mean_size": 5.0}}}, {"quantity": "the energy of the change, with the film polarised upwards, in eV for each atom or OH added, removed or replaced, against the gases' molecules", "methods_and_checks": ["Each is a shorted, periodic stack at 0 K, relaxed in r²SCAN+rVV10 in VASP from one domain, with interfaces that the learned potential PET-MAD proposed. The other methods are single points on that structure. The electrodes are strained onto the film, by amounts and in cells that can differ between members. An alloy is one ordered arrangement. A stack with an electrode of pure Fe, Co or Ni has collinear spin, and any other has no spin, even if it's magnetic. These energies have no measured values to be checked against. Faces of nearly the same energy can have very different barriers, and the search can miss a lower one. Between HfO₂, Hf₀.₅Zr₀.₅O₂ and ZrO₂ on one electrode, beyond the usual shift between those films, 30% of the barriers differed by over 0.25 eV (14% of their mean), and the worst by 2.5 eV, which can reverse the change on switching. So such a difference may come from the face that was found, and not from the film or electrode."], "members": [{"member": "AlN", "note": "Its cell has 25 Å², with an electrode strained by up to 4%. The film is reconstructed at the face that the polarisation points towards, which can move a barrier by several tenths of an eV. It has doubts on a distorted electrode and spin.", "r²SCAN+rVV10": -3.03, "PBEsol": -2.56, "LDA": -2.94, "RPBE": -2.07}, {"member": "Al₀.₆₇Sc₀.₃₃N", "note": "Its cell has 28 Å², with an electrode strained by up to 6%. It has doubts on a distorted electrode.", "r²SCAN+rVV10": -2.81, "PBEsol": -2.45, "LDA": -2.85, "RPBE": -1.88}], "agreement": {"margin": 0.05, "all methods": {"on_each_member's_sign": {"agree": 2, "disagree": 0}, "on_each_pair's_order": {"agree": 1, "disagree": 0}}, "PBEsol against r²SCAN+rVV10": {"on_each_member's_sign": {"agree": 2, "disagree": 0}, "on_each_pair's_order": {"agree": 1, "disagree": 0}, "mean_difference": 0.415, "mean_absolute_difference_as_percent_of_the_mean_size": 14.2, "mean_absolute_difference_in_changes_between_members_as_percent_of_their_mean_size": 50.0}, "LDA against r²SCAN+rVV10": {"on_each_member's_sign": {"agree": 2, "disagree": 0}, "on_each_pair's_order": {"agree": 1, "disagree": 0}, "mean_difference": 0.025, "mean_absolute_difference_as_percent_of_the_mean_size": 2.2, "mean_absolute_difference_in_changes_between_members_as_percent_of_their_mean_size": 59.1}, "RPBE against r²SCAN+rVV10": {"on_each_member's_sign": {"agree": 2, "disagree": 0}, "on_each_pair's_order": {"agree": 1, "disagree": 0}, "mean_difference": 0.945, "mean_absolute_difference_as_percent_of_the_mean_size": 32.4, "mean_absolute_difference_in_changes_between_members_as_percent_of_their_mean_size": 13.6}}}, {"quantity": "the energy of the change, with the film polarised downwards, in eV for each atom or OH added, removed or replaced, against the gases' molecules", "methods_and_checks": ["Each is a shorted, periodic stack at 0 K, relaxed in r²SCAN+rVV10 in VASP from one domain, with interfaces that the learned potential PET-MAD proposed. The other methods are single points on that structure. The electrodes are strained onto the film, by amounts and in cells that can differ between members. An alloy is one ordered arrangement. A stack with an electrode of pure Fe, Co or Ni has collinear spin, and any other has no spin, even if it's magnetic. These energies have no measured values to be checked against. Faces of nearly the same energy can have very different barriers, and the search can miss a lower one. Between HfO₂, Hf₀.₅Zr₀.₅O₂ and ZrO₂ on one electrode, beyond the usual shift between those films, 30% of the barriers differed by over 0.25 eV (14% of their mean), and the worst by 2.5 eV, which can reverse the change on switching. So such a difference may come from the face that was found, and not from the film or electrode."], "members": [{"member": "AlN", "note": "Its cell has 25 Å², with an electrode strained by up to 4%. The film is reconstructed at the face that the polarisation points towards, which can move a barrier by several tenths of an eV. It has doubts on a distorted electrode and spin.", "r²SCAN+rVV10": -0.88, "PBEsol": -0.28, "LDA": -0.45, "RPBE": -0.25}, {"member": "Al₀.₆₇Sc₀.₃₃N", "note": "Its cell has 28 Å², with an electrode strained by up to 6%. It has doubts on a distorted electrode.", "r²SCAN+rVV10": -1.23, "PBEsol": -0.65, "LDA": -0.77, "RPBE": -0.71}], "agreement": {"margin": 0.05, "all methods": {"on_each_member's_sign": {"agree": 2, "disagree": 0}, "on_each_pair's_order": {"agree": 1, "disagree": 0}}, "PBEsol against r²SCAN+rVV10": {"on_each_member's_sign": {"agree": 2, "disagree": 0}, "on_each_pair's_order": {"agree": 1, "disagree": 0}, "mean_difference": 0.59, "mean_absolute_difference_as_percent_of_the_mean_size": 55.9, "mean_absolute_difference_in_changes_between_members_as_percent_of_their_mean_size": 5.7}, "LDA against r²SCAN+rVV10": {"on_each_member's_sign": {"agree": 2, "disagree": 0}, "on_each_pair's_order": {"agree": 1, "disagree": 0}, "mean_difference": 0.445, "mean_absolute_difference_as_percent_of_the_mean_size": 42.2, "mean_absolute_difference_in_changes_between_members_as_percent_of_their_mean_size": 8.6}, "RPBE against r²SCAN+rVV10": {"on_each_member's_sign": {"agree": 2, "disagree": 0}, "on_each_pair's_order": {"agree": 1, "disagree": 0}, "mean_difference": 0.575, "mean_absolute_difference_as_percent_of_the_mean_size": 54.5, "mean_absolute_difference_in_changes_between_members_as_percent_of_their_mean_size": 31.4}}}]}